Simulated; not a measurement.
{"material": "HfO2 with Y on 12.5% of the cation sites, Ce on 6.25% of the cation sites and compensating vacancies on 3.12% of the O sites, stress-free", "series": ["Fluorite oxides with 4 Y on cation sites, 2 Ce on cation sites and 2 anion vacancies, in a cell of 32 formula units, stress-free: the host changes", "HfO2 with 4 X on cation sites, 2 Ce on cation sites and 2 anion vacancies, in a cell of 32 formula units, stress-free: the element X changes", "HfO2 with 4 Y on cation sites, 2 X on cation sites and 2 anion vacancies, in a cell of 32 formula units, stress-free: the element X changes", "HfO2 with 2n Y on cation sites, n Ce on cation sites and n anion vacancies, in a cell of 32 formula units, stress-free: the number n changes"], "method": "Plane-wave PAW DFT in our DFT code, with static nuclei, in a neutral periodic cell of 32 formula units, Hf26Y4Ce2O62. Structures were searched with the learned potential PET-MAD, which also proposed the steps, and relaxed on r²SCAN+rVV10's forces at the k-point (¼, ¼, ¼). Values in r²SCAN, PBEsol and LDA are each relaxed again in that functional, on its own lattice, and HSE06's are single points on the r²SCAN+rVV10 structures. Energies, gaps and charges are taken on four k-points that include Γ, after a search for lower electronic states, which also tries spin in the main method, and in the others if the gap is narrow. A gap is between the last filled and the first empty level there, a defect's included. The smooth cutoff is centred at 570 eV, or 510 eV in HSE06. The cell's edges are free and its angles held. The polar phase's long axis is a, its polar and spacer layers alternate along b, and its polar axis is c. Space groups are those of the pure oxides. The starting state was tested for a plateau by relaxing its atoms further, towards 0.001 eV/Å, and then its cell if they moved, and any fall of over 0.5 meV per formula unit was kept. The reversed states and any minimum on a route weren't tested so. The cations are in one fixed quasi-random arrangement. VASP 6.6.1 repeated the r²SCAN+rVV10 points at (¼, ¼, ¼) and 600 eV. Coordinations are Hoppe's effective ones, with their weighted bond lengths. The dopants' and vacancies' sites aren't searched again in the reversed state, so it can differ in energy. Uniform reversal is a climbing elastic band on which the rows of anions along c are held in step, as is the ions' net shift along a and b. The atoms are otherwise free. A barrier is its top over the starting state. That top wasn't tested for a second unstable direction, so a lower way may lie beside it. The polarisation is half the charge that a reversal moves along c, by Berry phases. Those phases, and the images' and the reversed state's energies, are at (¼, ¼, ¼). The steepest slope is the field along c at which the band's own path would run downhill throughout. Nothing is relaxed in a field, so it only estimates the intrinsic coercive field. Real films switch by nuclei and moving walls, at lower fields. The free path holds no atoms, and its barrier depends on the cell's size. It was searched with PET-MAD, on which its way between the saddles rests. The other methods have only the saddle that is highest in the main one.", "known_errors": ["The checks against measurements give mean differences, for r²SCAN+rVV10 unless another method is named. Our marks were set beforehand. A value's is in brackets, and changes between compositions or stresses have to be within 50% of their size, with 80% going the right way.", "The polarisation by the tetragonal route, against spontaneous ones inferred from Y-doped HfO2 films: 12% off on 3 values (mark 20%). This met our marks.", "That polarisation, against √3 times the remanent one of (111) HfO2 films with Ce, Y or Zr: 2.1 times as large on 5 values (mark 20%); the changes are 46% off; 2 of 2 go the right way. This missed our marks. A remanent value counts only the part of a film that is polar and switches.", "The steepest slope of a uniform reversal's energy against its polarisation, on the route where it's least, against the coercive fields along c of (111) HfO2 films with Ce, Y or Zr: 7.7 times as large on 5 values (mark 50%). This missed our marks. Films switch by nuclei and moving walls.", "Barriers have no measured values. Other dopants weren't checked, nor the effects of vacancies or strain.", "VASP's r²SCAN+rVV10 differs by 4% on 22 barriers (of 74 meV per formula unit on average).", "In undoped crystals, on 24 barriers (of 106 meV per formula unit on average), the differences from the RPA are 5% for r²SCAN+rVV10, 7% for r²SCAN, 5% for PBEsol, 9% for LDA and 12% for HSE06.", "The free path is searched twice, the second time harder, and the lower sound one is kept. ", "Our DFT code warns that the Berry phases' mesh is coarse, but 2×2×4 k-points changed 15 polarisations by 0.3% at most.", "Another quasi-random arrangement of the dopants changed 48 uniform barriers by 11% on average, and 37 meV per formula unit at most."], "doubts": ["Some of these results are doubtful; see the notes after them."], "starting_state": {"r²SCAN+rVV10": {"a_b_c_A": [5.226, 5.109, 5.12], "volume_per_cation_site_A3": 34.17, "by_element": {"Y": {"coordination": 6.7, "bond_A": 2.289, "bader_charge_e": 2.25}, "Hf": {"coordination": 6.6, "bond_A": 2.128, "bader_charge_e": 2.73}, "Ce": {"coordination": 7.6, "bond_A": 2.315, "bader_charge_e": 2.4}, "O": {"coordination": 3.4, "bond_A": 2.152, "bader_charge_e": -1.37}}, "mean_anion_shifts_from_fluorite_A": {"tetragonal_along_a": 0.266, "polar_along_c": 0.161, "antipolar_along_c": 0.168}}, "gap_eV": {"r²SCAN+rVV10": 2.06, "HSE06": 3.51}}, "uniform_reversal": {"by the tetragonal structure": {"motion": "The threefold oxygens go back through their fluorite sites, and the same layers end polar.", "no_band_to_a_reversed_state": "In r²SCAN+rVV10 the reversed state distorted past our own limits for counting it as that phase, or changed its variant. It ended 0.30 Å rms from the pure polar phase, with 5 atoms over 0.7 Å from its sites, and 47% of the way to the tetragonal phase.", "r²SCAN+rVV10": {"tetragonal_minimum": "a distorted one, in which only 62% of the Hf and Zr that could have eight bonds keep them", "anions'_mean_travel_against_the_cations_A": 0.142, "effective_charge_of_an_anion_over_that_travel_e": -1.96, "images": {"charge_switched_uC_per_cm2": [0.0, 3.9, 8.4, 14.0, 17.9, 22.0, 25.3], "energy_meV_per_formula_unit": [0.0, 3.3, 10.1, 12.9, 10.9, 5.3, 1.9], "largest_force_left_eV_per_A": 0.03}}, "top": {"r²SCAN+rVV10": {"a_b_c_A": [5.205, 5.112, 5.124], "volume_per_cation_site_A3": 34.09, "by_element": {"Y": {"coordination": 7.0, "bond_A": 2.296, "bader_charge_e": 2.25}, "Hf": {"coordination": 6.5, "bond_A": 2.129, "bader_charge_e": 2.73}, "Ce": {"coordination": 7.7, "bond_A": 2.321, "bader_charge_e": 2.41}, "O": {"coordination": 3.4, "bond_A": 2.154, "bader_charge_e": -1.37}}, "mean_anion_shifts_from_fluorite_A": {"tetragonal_along_a": 0.229, "polar_along_c": 0.079, "antipolar_along_c": 0.09}}, "gap_eV": {"r²SCAN+rVV10": 2.2, "HSE06": 3.65}}}, "with the layers changing roles": {"motion": "The spacer layers turn polar as the polar ones turn into spacers. Halfway is the Pbcn structure, or the tetragonal one where the antipolar shift vanishes.", "no_band_to_a_reversed_state": "In r²SCAN+rVV10 the reversed state relaxed to a structure nearer to the tetragonal phase. It ended 0.25 Å rms from the pure tetragonal phase, with 1 atom over 0.7 Å from its sites, and 16% of the way to the antipolar phase."}, "across the cation planes": {"motion": "The threefold oxygens go on through a plane of cations, by the Pbcm structure. That moves charge the opposite way to the other two routes.", "barrier_meV_per_formula_unit": {"r²SCAN+rVV10": 216.3, "r²SCAN": 219.0, "PBEsol": 205.4, "HSE06": 226.8, "r²SCAN+rVV10 in VASP": 220.7}, "polarisation_uC_per_cm2": {"r²SCAN+rVV10": 81.7, "r²SCAN": 81.7, "PBEsol": 81.6}, "steepest_slope_as_a_field_there_and_back_MV_per_cm": {"r²SCAN+rVV10": [28.2, 25.9], "r²SCAN": [26.4, 25.0], "PBEsol": [26.7, 25.7]}, "reversed_state's_energy_meV_per_formula_unit": {"r²SCAN+rVV10": 13.9, "r²SCAN": 13.2, "PBEsol": 12.6}, "r²SCAN+rVV10": {"anions'_mean_travel_against_the_cations_A": 0.895, "effective_charge_of_an_anion_over_that_travel_e": -2.01, "images": {"charge_switched_uC_per_cm2": [0.0, 6.3, 12.5, 19.1, 30.5, 44.8, 61.6, 80.2, 102.0, 121.4, 138.2, 149.0, 156.4, 163.4], "energy_meV_per_formula_unit": [0.0, 6.1, 31.9, 72.7, 123.1, 174.8, 203.6, 216.1, 202.3, 164.0, 112.6, 65.8, 24.9, 13.9], "largest_force_left_eV_per_A": 0.08}}, "top": {"r²SCAN+rVV10": {"a_b_c_A": [5.267, 5.092, 5.085], "volume_per_cation_site_A3": 34.09, "by_element": {"Y": {"coordination": 6.2, "bond_A": 2.259, "bader_charge_e": 2.23}, "Hf": {"coordination": 6.2, "bond_A": 2.116, "bader_charge_e": 2.71}, "Ce": {"coordination": 6.9, "bond_A": 2.292, "bader_charge_e": 2.39}, "O": {"coordination": 3.2, "bond_A": 2.13, "bader_charge_e": -1.36}}, "mean_anion_shifts_from_fluorite_A": {"tetragonal_along_a": 0.297, "polar_along_c": 0.598, "antipolar_along_c": 0.599}}, "gap_eV": {"r²SCAN+rVV10": 1.99, "HSE06": 3.49}}}}, "lowest_free_path_found": {"search": "PET-MAD relaxed 2 paths, towards 1 reversed state. The one that was kept, by its r²SCAN+rVV10 top, began as the route across the cation planes, taken by single rows of oxygen. It has 11 high summits in PET-MAD, of which r²SCAN+rVV10 refined 1.", "barrier_meV_per_formula_unit": {"r²SCAN+rVV10": 72.1, "r²SCAN": 69.0, "PBEsol": 65.2, "LDA": 71.2, "HSE06": 71.2, "r²SCAN+rVV10 in VASP": 72.7}, "PET-MAD": {"deepest_well_on_the_way_under_both_polar_states_meV_per_formula_unit": 6}, "r²SCAN+rVV10": {"barrier_eV_per_cell": 2.31, "barrier_over_the_lowest_uniform_one": 0.33, "rows_of_oxygen_at_the_top": {"under a fifth of the way": 1, "on their way": 4, "over four fifths of the way": 3}}, "top": {"r²SCAN+rVV10": {"a_b_c_A": [5.208, 5.117, 5.159], "volume_per_cation_site_A3": 34.38, "by_element": {"Y": {"coordination": 6.6, "bond_A": 2.279, "bader_charge_e": 2.24}, "Hf": {"coordination": 6.5, "bond_A": 2.125, "bader_charge_e": 2.72}, "Ce": {"coordination": 7.0, "bond_A": 2.297, "bader_charge_e": 2.4}, "O": {"coordination": 3.3, "bond_A": 2.144, "bader_charge_e": -1.36}}, "mean_anion_shifts_from_fluorite_A": {"tetragonal_along_a": 0.208, "polar_along_c": 0.771, "antipolar_along_c": 0.773}}, "gap_eV": {"r²SCAN+rVV10": 2.16, "HSE06": 3.65}}}, "changes": {"from": "HfO2, stress-free", "the barrier to uniform reversal across the cation planes, in meV per formula unit": {"r²SCAN+rVV10": 48.6, "r²SCAN": 37.0, "PBEsol": 34.9, "HSE06": 26.7, "methods_agree_on_the_sign": "yes among these, but there is no value in LDA"}, "the barrier on the lowest free path found, in meV per formula unit": {"HSE06": -0.1, "methods_agree_on_the_sign": "too close to tell"}, "the polarisation that reverses across the cation planes, in μC/cm²": {"r²SCAN+rVV10": 13.5, "r²SCAN": 12.4, "PBEsol": 13.9, "methods_agree_on_the_sign": "yes among these, but there is no value in LDA"}}, "r²SCAN+rVV10_structure_at_the_top_across_the_cation_planes": {"cell_A": [[10.534, 0.0, 0.0], [0.0, 10.183, 0.0], [0.0, 0.0, 10.169]], "fractional_positions": {"Y": "0.0083 0.0052 0.9682; 0.5148 0.5123 0.4732; 0.4867 0.7438 0.7271; 0.7538 0.5195 0.2197", "Hf": "0.0189 0.0099 0.4771; 0.9746 0.2403 0.2246; 0.9980 0.2321 0.7184; 0.0056 0.5268 0.9753; 0.0283 0.5285 0.4720; 0.9876 0.7446 0.2241; 0.9813 0.7500 0.7237; 0.2358 0.0147 0.2264; 0.2291 0.0035 0.7249; 0.2554 0.2321 0.9836; 0.2691 0.2406 0.4592; 0.2372 0.5150 0.7097; 0.2633 0.7383 0.9577; 0.2717 0.7470 0.4775; 0.5164 0.0009 0.9698; 0.5103 0.0108 0.4843; 0.4792 0.2143 0.7280; 0.5120 0.5161 0.9825; 0.4909 0.7422 0.2186; 0.7381 0.0168 0.2058; 0.7256 0.0011 0.7247; 0.7683 0.2443 0.9482; 0.7497 0.2206 0.4693; 0.7407 0.5034 0.7285; 0.7650 0.7418 0.9560; 0.7630 0.7369 0.4911", "Ce": "0.2366 0.5071 0.2277; 0.4874 0.2440 0.2154", "O": "0.1206 0.1482 0.1020; 0.1190 0.1552 0.3490; 0.1343 0.1513 0.5904; 0.1291 0.1609 0.8433; 0.0411 0.4259 0.2747; 0.2096 0.4299 0.4593; 0.0686 0.4089 0.6578; 0.1585 0.4048 0.9789; 0.1215 0.6555 0.0929; 0.1280 0.6652 0.3539; 0.1270 0.6553 0.5958; 0.1247 0.6348 0.8399; 0.0641 0.9218 0.2398; 0.1946 0.9266 0.4839; 0.0462 0.9408 0.7141; 0.1998 0.9209 0.9439; 0.3700 0.0895 0.0894; 0.3724 0.0853 0.3505; 0.3726 0.1043 0.5977; 0.3692 0.1072 0.8472; 0.2869 0.3037 0.2303; 0.4553 0.3111 0.4351; 0.3511 0.3532 0.7004; 0.4186 0.3390 0.9929; 0.3775 0.6212 0.0973; 0.3798 0.6199 0.3476; 0.3691 0.6053 0.5984; 0.3699 0.5860 0.8533; 0.3185 0.8402 0.2290; 0.4502 0.8298 0.4836; 0.2908 0.8217 0.7187; 0.4421 0.8235 0.9523; 0.6353 0.1555 0.0865; 0.6300 0.1158 0.3500; 0.6192 0.1449 0.6016; 0.6231 0.1457 0.8471; 0.5624 0.4369 0.1839; 0.6930 0.3884 0.5647; 0.6462 0.3970 0.8865; 0.6292 0.6596 0.0897; 0.6350 0.6615 0.3503; 0.6363 0.6349 0.6054; 0.6304 0.6339 0.8504; 0.5658 0.9224 0.1773; 0.6919 0.9210 0.5170; 0.5434 0.9475 0.7364; 0.7021 0.9277 0.9501; 0.8691 0.1215 0.0975; 0.8793 0.0944 0.3476; 0.8802 0.1311 0.5914; 0.8692 0.1074 0.8405; 0.8124 0.3325 0.3184; 0.8552 0.3450 0.7824; 0.8939 0.3688 0.0528; 0.8804 0.6276 0.0905; 0.8868 0.6261 0.3541; 0.8823 0.5965 0.5967; 0.8775 0.5954 0.8405; 0.8214 0.8451 0.2081; 0.9379 0.8350 0.5083; 0.7953 0.8147 0.7327; 0.9506 0.8090 0.9326"}}, "notes_on_the_results": {"doubts": ["The cell that is listed as the polar phase is strongly distorted, and lies 40% of the way to the tetragonal phase. The other energies count from it.", "In LDA, the reversed state of the route across the cation planes distorted past our own limits for counting it as that phase, or changed its variant. It ended 0.36 Å rms from the pure polar phase, with 7 atoms over 0.7 Å from its sites, and 38% of the way to the antipolar phase."]}, "run_times": ["tighter r²SCAN+rVV10 relaxations of the phases in our DFT code, 12 runs (94 atoms): 73 to 289 s each on 8 vCPUs (AMD EPYC, Intel Xeon).", "one route's r²SCAN+rVV10 relaxations and elastic bands in our DFT code, with starts and steps from PET-MAD, 3 runs (94 atoms): 1,007 to 2,397 s each on 8 vCPUs (AMD EPYC, Intel Xeon).", "a search for paths with PET-MAD, and its r²SCAN+rVV10 saddles in our DFT code, 2 runs (94 atoms): 806 to 856 s each on 16 vCPUs (Intel Xeon).", "r²SCAN+rVV10 single points in our DFT code, with a search for lower electronic states and Bader charges (94 atoms): 2,049 s on 8 vCPUs (Intel Xeon).", "the phases, bands and saddle relaxed again in r²SCAN, in our DFT code, with steps from PET-MAD (94 atoms): 1,014 s on 8 vCPUs (Intel Xeon).", "tighter r²SCAN relaxations of the phases in our DFT code (94 atoms): 264 s on 8 vCPUs (Intel Xeon).", "r²SCAN single points in our DFT code, with a search for lower electronic states (94 atoms): 788 s on 8 vCPUs (AMD EPYC).", "the phases, bands and saddle relaxed again in PBEsol, in our DFT code, with steps from PET-MAD (94 atoms): 842 s on 8 vCPUs (Intel Xeon).", "tighter PBEsol relaxations of the phases in our DFT code (94 atoms): 268 s on 8 vCPUs (Intel Xeon).", "PBEsol single points in our DFT code, with a search for lower electronic states (94 atoms): 392 s on 8 vCPUs (Intel Xeon).", "the phases, bands and saddle relaxed again in LDA, in our DFT code, with steps from PET-MAD (94 atoms): 584 s on 8 vCPUs (Intel Xeon).", "tighter LDA relaxations of the phases in our DFT code (94 atoms): 243 s on 8 vCPUs (Intel Xeon).", "LDA single points in our DFT code, with a search for lower electronic states (94 atoms): 394 s on 8 vCPUs (Intel Xeon).", "HSE06 single points in our DFT code, with a search for lower electronic states (94 atoms): 3,485 s on 16 vCPUs (Intel Xeon).", "r²SCAN+rVV10 single points in our DFT code, with a search for lower electronic states and Berry phases (94 atoms): 1,288 s on 8 vCPUs (AMD EPYC).", "r²SCAN single points in our DFT code, with a search for lower electronic states and Berry phases (94 atoms): 1,222 s on 8 vCPUs (Intel Xeon).", "PBEsol single points in our DFT code, with a search for lower electronic states and Berry phases (94 atoms): 1,038 s on 8 vCPUs (Intel Xeon).", "r²SCAN+rVV10 single points in our DFT code, with a search for lower electronic states, 2 runs (94 atoms): 368 to 649 s each on 8 vCPUs (AMD EPYC 9755, Intel Xeon)."]}